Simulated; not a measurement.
{"formula": "YPtAg", "space_group": "Cmcm", "property": "relaxed structure and formation energy", "method": {"name": "r²SCAN", "program": "our DFT code", "known_error": "On alloys and other crystals with few anions or none in our tests, it missed measured formation enthalpies by 0.05 eV per atom and volumes by 1.5% on average. Its competing phases and elements may have used any of our builds. Put on one zero, their energies agreed within 0.13 meV per atom in nine of ten, but about one magnetic run in fifty ended in another state."}, "notes": ["A learned potential took the relaxation's first steps, and DFT finished it. No distortion of lower symmetry was looked for, except any that an order of spins or orbitals brings, so the crystal may be unstable against one.", "The values with spin–orbit coupling rest on a further run, with no atom moved. All the others leave it out. In our tests on six compounds, our DFT code and VASP differed by 0.01 eV per atom on average in the coupling's effect on the formation energy.", "The hull is built from a list of measured and predicted phases of these elements, in the same method. Most of those were relaxed by a learned potential and then loosely by DFT, which in a few left the potential's cell as it was.", "In our tests the cohesive energies of 22 transition metals missed by 0.4 eV per atom on average, and a compound carries its elements' errors in proportion.", "The states at the Fermi level are averaged over about 0.1 eV.", "The formation energy is relative to hcp Y (ferromagnetic in r²SCAN, unlike the real metal; the moments lower that metal by about 40 meV per Y atom), fcc Pt and fcc Ag.", "Our list of phases has no other structure of this formula, so none was compared."], "structure": {"cell": {"a": 4.524, "b": 9.629, "c": 5.619}, "sites": [["Y", "4c", 0, 0.3031, 0.25], ["Pt", "4c", 0, 0.6144, 0.25], ["Ag", "4a", 0, 0, 0]], "relaxed_in": "r²SCAN", "before_relaxation": {"source": "a calculated one from the Alexandria database", "space_group": "Cmcm", "cell": {"a": 4.605, "b": 9.596, "c": 5.65}, "sites": [["Y", "4c", 0, 0.305, 0.25], ["Pt", "4c", 0, 0.6177, 0.25], ["Ag", "4a", 0, 0, 0]]}}, "values": {"formation_energy_eV_per_atom": -0.881, "energy_above_hull_meV_per_atom": 20, "cohesive_energy_eV_per_atom": 5.1, "band_gap_eV": 0.0, "states_at_fermi_level_per_eV_per_atom": 0.39, "unenhanced_sommerfeld_coefficient_mJ_per_K2_per_mol_of_atoms": 0.91, "density_g_per_cm3": 10.63, "volume_Å3_per_atom": 20.4, "magnetic_order": "none", "formation_energy_with_spin_orbit_eV_per_atom": -0.855, "band_gap_with_spin_orbit_eV": 0.0, "states_at_fermi_level_with_spin_orbit_per_eV_per_atom": 0.37, "dimensions_of_bonding": 3, "is_polar": false, "nearest_neighbours_Å": {"Ag–Ag": 2.81, "Pt–Ag": 2.88, "Y–Pt": 2.9}, "neighbours": {"Y": "5 Pt (2 at 2.90, 2 at 2.92 and 1 at 3.00 Å) and 6 Ag (2 at 3.24 and 4 at 3.27 Å)", "Pt": "4 Ag at 2.88 Å and 5 Y (2 at 2.90, 2 at 2.92 and 1 at 3.00 Å)", "Ag": "2 Ag at 2.81 Å, 4 Pt at 2.88 Å and 6 Y (2 at 3.24 and 4 at 3.27 Å)"}, "shortest_distances_of_other_pairs_Å": {"Pt–Pt": 3.57, "Y–Y": 3.75}, "lowest_mixture_of_other_formulas": [{"formula": "YPt", "space_group": "Pnma", "share_of_atoms": 0.667, "formation_energy_eV_per_atom": -1.351, "structure_is_from": "the Materials Project"}, {"formula": "Ag", "share_of_atoms": 0.333}], "energy_above_that_mixture_meV_per_atom": 20}, "notes_on_the_results": {"notes": ["No lower state came from starting with parallel spins."]}, "run_times": {"relaxation_and_ground_state": ["The learned potential PET-MAD, first guess at the structure, which DFT may not use (6 atoms): 13 s on 4 vCPUs (AMD EPYC).", "Our DFT code, r²SCAN single point, 5 runs (6 atoms): from 7 s (300 k-points, light settings) to 15 s (756 k-points) on 4 vCPUs (AMD EPYC), summing to 57 s.", "Our DFT code, r²SCAN relaxation (6 atoms, 300 k-points, 5 steps): 15 s on 4 vCPUs (AMD EPYC).", "Our DFT code, r²SCAN single point with band energies (6 atoms, 384 k-points, bands at 302 k-points): 9 s on 16 vCPUs (AMD EPYC).", "Our DFT code, r²SCAN single point with density of states (6 atoms, 162 k-points, 1,296-point k-mesh for the density of states): 14 s on 4 vCPUs (AMD EPYC).", "Our DFT code, r²SCAN+SOC single point with density of states (6 atoms, 162 k-points, 1,296-point k-mesh for the density of states): 17 s on 16 vCPUs (AMD EPYC).", "Together these used 14 vCPU-minutes."]}}